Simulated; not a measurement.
{"formula": "Au13Si2", "space_group": "P-1", "property": "relaxed structure and formation energy", "method": {"name": "r²SCAN", "program": "dft", "known_error": "On alloys and other crystals with few anions or none in our tests, it missed measured formation enthalpies by 0.05 eV per atom and volumes by 1.5% on average. Its competing phases and elements may have used any of our builds. Put on one zero, their energies agreed within 0.13 meV per atom in nine of ten, but about one magnetic run in fifty ended in another state."}, "notes": ["The values with spin–orbit coupling rest on a further run, with no atom moved. All the others leave it out.", "The hull is built from a list of measured and predicted phases of these elements, in the same method. Most of those were relaxed by a learned potential and then loosely by DFT, which in a few left the potential's cell as it was.", "In our tests the cohesive energies of 22 transition metals missed by 0.4 eV per atom on average, and a compound carries its elements' errors in proportion.", "The states at the Fermi level are averaged over about 0.1 eV.", "A label such as Au1 counts that element's sites, in the structure's order.", "The formation energy is relative to fcc Au and diamond Si.", "Our list of phases has no other structure of this formula, so none was compared."], "structure": {"cell": {"a": 5.129, "b": 6.487, "c": 8.521, "alpha": 76.5, "beta": 85.61, "gamma": 80}, "sites": [["Au", "1a", 0, 0, 0], ["Au", "2i", 0.0275, 0.596, 0.2699], ["Au", "2i", 0.2425, 0.5926, 0.9456], ["Au", "2i", 0.2599, 0.1009, 0.5682], ["Au", "2i", 0.2559, 0.2022, 0.1952], ["Au", "2i", 0.4221, 0.6067, 0.6276], ["Au", "2i", 0.4832, 0.1918, 0.862], ["Si", "2i", 0.2219, 0.849, 0.3863]], "relaxed_in": "r²SCAN", "before_relaxation": {"source": "a calculated one from the Alexandria database", "space_group": "P-1", "cell": {"a": 5.137, "b": 6.566, "c": 8.644, "alpha": 75.95, "beta": 86.02, "gamma": 80.21}, "sites": [["Au", "1a", 0, 0, 0], ["Au", "2i", 0.0298, 0.5979, 0.2691], ["Au", "2i", 0.2413, 0.5953, 0.9432], ["Au", "2i", 0.2615, 0.0962, 0.5724], ["Au", "2i", 0.2626, 0.2042, 0.1949], ["Au", "2i", 0.4218, 0.6046, 0.6264], ["Au", "2i", 0.483, 0.192, 0.8635], ["Si", "2i", 0.2223, 0.8522, 0.3849]]}}, "values": {"formation_energy_eV_per_atom": 0.049, "energy_above_hull_meV_per_atom": 62, "cohesive_energy_eV_per_atom": 3.54, "band_gap_eV": 0.0, "states_at_fermi_level_per_eV_per_atom": 0.33, "unenhanced_sommerfeld_coefficient_mJ_per_K2_per_mol_of_atoms": 0.79, "density_g_per_cm3": 16.02, "volume_Å3_per_atom": 18.09, "magnetic_order": "none", "formation_energy_with_spin_orbit_eV_per_atom": 0.047, "band_gap_with_spin_orbit_eV": 0.0, "states_at_fermi_level_with_spin_orbit_per_eV_per_atom": 0.34, "dimensions_of_bonding": 3, "is_polar": false, "nearest_neighbours_Å": {"Au–Si": 2.45, "Au–Au": 2.78}, "neighbours": {"Au1": "10 Au at 2.84 to 3.05 Å", "Au2 and Au5": "1 Si at 2.48 to 2.51 Å and 9 Au at 2.80 to 3.13 Å", "Au3": "11 Au at 2.78 to 3.13 Å", "Au4": "3 Si (1 at 2.45, 1 at 2.54 and 1 at 2.80 Å) and 6 Au at 2.81 to 3.10 Å", "Au6": "1 Si at 2.45 Å and 8 Au at 2.78 to 3.10 Å", "Au7": "1 Si at 2.54 Å and 11 Au at 2.80 to 3.08 Å [distorted cuboctahedron]", "Si": "7 Au at 2.45 to 2.80 Å"}, "shortest_distances_of_other_pairs_Å": {"Si–Si": 3.51}, "lowest_mixture_of_other_formulas": [{"formula": "Au4Si", "space_group": "I-42m", "share_of_atoms": 0.667, "formation_energy_eV_per_atom": -0.019, "structure_is_from": "OQMD"}, {"formula": "Au", "share_of_atoms": 0.333}], "energy_above_that_mixture_meV_per_atom": 62}, "notes_on_the_results": {"notes": ["DFT reaches this structure both by itself and after a learned potential has taken the relaxation's first steps. No distortion of lower symmetry was looked for, except any that an order of spins or orbitals brings, so the crystal may be unstable against one.", "No lower state came from starting with parallel spins."]}, "run_times": {"relaxation_and_ground_state": ["The learned potential PET-MAD, first guess at the structure, which DFT may not use (15 atoms): 16 s on 4 vCPUs (Intel Xeon).", "r²SCAN single point (15 atoms, 36 k-points, spin-polarised): 23 s on 4 vCPUs (Intel Xeon).", "r²SCAN single point, 5 runs (15 atoms): from 5 s (36 k-points, spin-polarised) to 40 s (140 k-points, spin-polarised, light settings) on 16 vCPUs, summing to 91 s.", "r²SCAN relaxation, 4 runs (15 atoms): from 8 s (60 k-points, 5 steps) to 45 s (360 k-points, 7 steps) on 16 vCPUs, summing to 2.3 min.", "r²SCAN single point with band energies (15 atoms, 192 k-points, bands at 424 k-points): 33 s on 16 vCPUs (Intel Xeon).", "r²SCAN single point with density of states (15 atoms, 72 k-points, 576-point k-mesh for the density of states): 21 s on 16 vCPUs (Intel Xeon).", "r²SCAN+SOC single point with density of states (15 atoms, 72 k-points, 576-point k-mesh for the density of states): 2.0 min on 16 vCPUs (Intel Xeon).", "Together these used 1.8 vCPU-hours."]}}